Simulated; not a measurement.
{"formula": "Pd7InP2", "space_group": "I4/mmm", "property": "electric field gradients and quadrupole couplings", "method": {"name": "r²SCAN", "program": "dft", "known_error": "In our tests on 74 crystals, 83 quadrupole couplings of various elements lay typically 10% from the measured ones, and within 25% four times in five, though small ones can be far off."}, "notes": ["The gradients are for atoms at rest. Vzz is the tensor's principal value of largest size. A coupling is the size of eQVzz/h, for the isotope's tabulated quadrupole moment Q (Stone, IAEA, INDC(NDS)-0833, 2021). A site's number counts its element's sites in the structure's order.", "Spin–orbit coupling is left out, which can move the gradients at and beside In. In our tests it moved some heavy elements' by next to nothing, and Bi's in Bi₂Se₃ by over half."], "caution": "Some of these results are doubtful; see the notes after them.", "structure": {"cell": {"a": 3.97, "c": 19.644}, "sites": [["Pd", "2a", 0, 0, 0], ["Pd", "4d", 0, 0.5, 0.25], ["Pd", "8g", 0, 0.5, 0.1063], ["In", "2b", 0, 0, 0.5], ["P", "4e", 0, 0, 0.1726]], "relaxed_in": "r²SCAN", "starting_structure": "a calculated one from the Alexandria database"}, "values": {"sites": {"Pd1": {"Vzz_1e21_V_per_m2": null}, "Pd2": {"Vzz_1e21_V_per_m2": null}, "Pd3": {"Vzz_1e21_V_per_m2": null}, "In": {"Vzz_1e21_V_per_m2": -0.13, "asymmetry": 0.0, "Vzz_axis": "along c", "isotope": "115In", "quadrupole_coupling_size_MHz": 2.44, "highest_NQR_line_MHz": 0.406}, "P": {"Vzz_1e21_V_per_m2": -0.08, "asymmetry": 0.0}}}, "ground_state": {"method": "r²SCAN", "program": "dft", "energy_above_hull_meV_per_atom": 22, "magnetic_order": "none"}, "notes_on_the_results": {"notes": ["In 10²¹ V/m², Vzz comes out as −5.11 (asymmetry 0.00) at Pd1, −1.09 (asymmetry 0.00) at Pd2 and −0.59 (asymmetry 0.36) at Pd3. That isn't given as a value, since it's what is left of large parts that cancel, on which our codes have disagreed.", "By Löwdin's projections, In's p orbital along the axis of Vzz holds 0.75 electrons, and the two across it 0.69 each on average. These counts move charge from anions to cations, so they compare only between sites with like neighbours, and to about 0.03 electron. In our tests an imbalance of under 0.2 electron followed the gradient poorly.", "At P, a coarser mesh of k-points may change the gradient by up to a quarter, or by 0.04 × 10²¹ V/m² where it is small."]}, "run_times": {"this_property": ["r²SCAN single point with electric field gradients, 2 runs (10 atoms): 10 s (1,600 k-points) and 18 s (2,700 k-points) on 16 vCPUs (AMD EPYC).", "r²SCAN single point (10 atoms, 675 k-points): 29 s on 4 vCPUs (AMD EPYC).", "Together these used 9.4 vCPU-minutes."]}}